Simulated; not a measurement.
{"formula": "Ca2Co2RhIr2B4", "space_group": "Fmmm", "property": "Mössbauer parameters", "of": {"nucleus": "193Ir"}, "method": {"name": "r²SCAN", "program": "dft", "known_error": "These runs use's own PAW data, which differ from the ground state's."}, "notes": ["Spin–orbit coupling is left out, which can move the gradients at and beside Ir. In our tests it moved some heavy elements' by next to nothing, and Bi's in Bi₂Se₃ by over half.", "The remaining notes are on the crystal's structure and ground state.", "r²SCAN puts the magnetic metals Cr, Fe and Co too low in energy beside many of their compounds, so one that has been made can seem unstable, most of all where that element is among its competing phases."], "structure": {"cell": {"a": 5.35, "b": 9.724, "c": 10.806}, "sites": [["Ca", "8i", 0, 0, 0.3547], ["Co", "8f", 0.25, 0.25, 0.25], ["Rh", "4a", 0, 0, 0], ["Ir", "8e", 0.25, 0.25, 0], ["B", "16m", 0, 0.1649, 0.1375]], "relaxed_in": "r²SCAN", "starting_structure": "a calculated one from the Open Quantum Materials Database"}, "values": {"sites": {"Ir": {"isomer_shift_mm_per_s": 0.15, "quadrupole_splitting_mm_per_s": 3.72, "Vzz_1e21_V_per_m2": 24.0, "asymmetry": 0.17, "Vzz_axis": "at 77° to its shortest bond (to B)"}}}, "ground_state": {"method": "r²SCAN", "program": "dft", "energy_above_hull_meV_per_atom": 81, "magnetic_order": "none"}, "notes_on_the_results": {"notes": ["The parameters are for atoms at rest. Velocities are for the γ ray of 73 keV. The splitting has the sign of eQVzz, for the ground level's tabulated quadrupole moment Q of +751 mb (Stone, IAEA, INDC(NDS)-0833, 2021).", "By Löwdin's projections in the DFT code, Ir's d orbitals hold 7.89 electrons, and dxy + dx²−y² − (dxz + dyz)/2 − dz² is −0.32, with z along the axis of Vzz. These counts move charge from anions to cations, so they compare only between sites with like neighbours, and to about 0.03 electron. A positive imbalance makes Vzz more positive, but uneven p orbitals, which aren't counted, often outweigh it.", "The isomer shift is against Ir metal, from the density at the nucleus by a straight line that is fitted to the measured shifts of 7 sites. So few sites make the known error itself unsure, and five of them are complex ions, which we calculated in salts of our own choice."]}, "run_times": {"this_property": ["r²SCAN single point with electric field gradients (11 atoms, 1,372 k-points): 97 s on 4 vCPUs (Intel Xeon).", "r²SCAN single point with electric field gradients on a coarser k-mesh as a check (11 atoms, 9×9×9 k-mesh): 72 s on 4 vCPUs (Intel Xeon).", "r²SCAN single point (11 atoms, 9×9×9 k-mesh): 9 s on 16 vCPUs (AMD EPYC).", "Together these used 14 vCPU-minutes."]}}